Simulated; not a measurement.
{"series": "Monolayers of NbOI₂'s type, with X, Cl and Br (Cl above, Br below)", "what_changes": "the element X", "about": "These values are gathered from the members' own records, and the series may have further members that aren't given here. A pair of members is compared in the methods that have both. The methods disagree on it if two put it in opposite orders, each by more than any stated margin, and it's otherwise too close to tell if one is within that margin. Signs are counted likewise. A percentage is null where the mean size is within the margin. Agreement between methods doesn't show that they're right.", "quantities": [{"quantity": "the size of the polarisation along x, in pC/m", "methods_and_checks": ["Plane-wave PAW DFT in VASP, for free-standing layers with static nuclei, each in its method's own structure. Any values in HSE06 or the RPA are instead single points on the r²SCAN+rVV10 structures. Each layer's type of structure is assumed, and it may never have been made in that form. The layer has metal–oxygen chains along x, which halogens bridge along y, in a rectangular cell of 8 atoms. Its polar shift is the metals' along x, from midway between their oxygens. The pairing is the difference between the long and short metal–metal distances along y. The barrier is the top of the path over the polar form, with that form's lattice held. Polarisations, energies and gaps weren't checked against measurements. r²SCAN+rVV10's polar displacements are 21% off those measured in bulk crystals."], "members": [{"member": "NbOClBr (Cl above, Br below)", "r²SCAN+rVV10": 137.0, "r²SCAN": 151.0, "PBEsol": 134.0, "LDA": 55.0, "HSE06": 133.0}, {"member": "TaOClBr (Cl above, Br below)", "r²SCAN+rVV10": 0.0, "r²SCAN": 0.0, "PBEsol": 0.0, "LDA": 0.0}], "agreement": {"margin": 2.0, "all methods": {"on_each_member's_sign": {"agree": 1, "disagree": 0, "too_close_to_tell": 1}, "on_each_pair's_order": {"agree": 1, "disagree": 0}}, "r²SCAN against r²SCAN+rVV10": {"on_each_member's_sign": {"agree": 1, "disagree": 0, "too_close_to_tell": 1}, "on_each_pair's_order": {"agree": 1, "disagree": 0}, "mean_difference": 7.0, "mean_absolute_difference_as_percent_of_the_mean_size": 10.2, "mean_absolute_difference_in_changes_between_members_as_percent_of_their_mean_size": 10.2}, "PBEsol against r²SCAN+rVV10": {"on_each_member's_sign": {"agree": 1, "disagree": 0, "too_close_to_tell": 1}, "on_each_pair's_order": {"agree": 1, "disagree": 0}, "mean_difference": -1.5, "mean_absolute_difference_as_percent_of_the_mean_size": 2.2, "mean_absolute_difference_in_changes_between_members_as_percent_of_their_mean_size": 2.2}, "LDA against r²SCAN+rVV10": {"on_each_member's_sign": {"agree": 1, "disagree": 0, "too_close_to_tell": 1}, "on_each_pair's_order": {"agree": 1, "disagree": 0}, "mean_difference": -41.0, "mean_absolute_difference_as_percent_of_the_mean_size": 59.9, "mean_absolute_difference_in_changes_between_members_as_percent_of_their_mean_size": 59.9}}}, {"quantity": "the energy with no polar shift over the polar form's, on that form's lattice, in meV per cell", "methods_and_checks": ["Plane-wave PAW DFT in VASP, for free-standing layers with static nuclei, each in its method's own structure. Any values in HSE06 or the RPA are instead single points on the r²SCAN+rVV10 structures. Each layer's type of structure is assumed, and it may never have been made in that form. The layer has metal–oxygen chains along x, which halogens bridge along y, in a rectangular cell of 8 atoms. Its polar shift is the metals' along x, from midway between their oxygens. The pairing is the difference between the long and short metal–metal distances along y. The barrier is the top of the path over the polar form, with that form's lattice held. Polarisations, energies and gaps weren't checked against measurements. r²SCAN+rVV10's polar displacements are 21% off those measured in bulk crystals."], "members": [{"member": "NbOClBr (Cl above, Br below)", "r²SCAN+rVV10": 32.69, "r²SCAN": 51.69, "PBEsol": 26.41, "LDA": 0.66, "HSE06": 70.94}, {"member": "TaOClBr (Cl above, Br below)", "r²SCAN+rVV10": 0.0, "r²SCAN": 0.02, "PBEsol": 0.01, "LDA": 0.01}], "agreement": {"margin": 0.5, "all methods": {"on_each_member's_sign": {"agree": 1, "disagree": 0, "too_close_to_tell": 1}, "on_each_pair's_order": {"agree": 1, "disagree": 0}}, "r²SCAN against r²SCAN+rVV10": {"on_each_member's_sign": {"agree": 1, "disagree": 0, "too_close_to_tell": 1}, "on_each_pair's_order": {"agree": 1, "disagree": 0}, "mean_difference": 9.51, "mean_absolute_difference_as_percent_of_the_mean_size": 58.2, "mean_absolute_difference_in_changes_between_members_as_percent_of_their_mean_size": 58.1}, "PBEsol against r²SCAN+rVV10": {"on_each_member's_sign": {"agree": 1, "disagree": 0, "too_close_to_tell": 1}, "on_each_pair's_order": {"agree": 1, "disagree": 0}, "mean_difference": -3.13, "mean_absolute_difference_as_percent_of_the_mean_size": 19.2, "mean_absolute_difference_in_changes_between_members_as_percent_of_their_mean_size": 19.2}, "LDA against r²SCAN+rVV10": {"on_each_member's_sign": {"agree": 1, "disagree": 0, "too_close_to_tell": 1}, "on_each_pair's_order": {"agree": 1, "disagree": 0}, "mean_difference": -16.0, "mean_absolute_difference_as_percent_of_the_mean_size": 98.0, "mean_absolute_difference_in_changes_between_members_as_percent_of_their_mean_size": 98.0}}}, {"quantity": "the polar shift along x, in Å", "methods_and_checks": ["Plane-wave PAW DFT in VASP, for free-standing layers with static nuclei, each in its method's own structure. Any values in HSE06 or the RPA are instead single points on the r²SCAN+rVV10 structures. Each layer's type of structure is assumed, and it may never have been made in that form. The layer has metal–oxygen chains along x, which halogens bridge along y, in a rectangular cell of 8 atoms. Its polar shift is the metals' along x, from midway between their oxygens. The pairing is the difference between the long and short metal–metal distances along y. The barrier is the top of the path over the polar form, with that form's lattice held. Polarisations, energies and gaps weren't checked against measurements. r²SCAN+rVV10's polar displacements are 21% off those measured in bulk crystals."], "members": [{"member": "NbOClBr (Cl above, Br below)", "r²SCAN+rVV10": 0.115, "r²SCAN": 0.131, "PBEsol": 0.108, "LDA": 0.041}, {"member": "TaOClBr (Cl above, Br below)", "r²SCAN+rVV10": 0.0, "r²SCAN": 0.0, "PBEsol": 0.0, "LDA": 0.0}], "agreement": {"margin": 0.01, "all methods": {"on_each_member's_sign": {"agree": 1, "disagree": 0, "too_close_to_tell": 1}, "on_each_pair's_order": {"agree": 1, "disagree": 0}}, "r²SCAN against r²SCAN+rVV10": {"on_each_member's_sign": {"agree": 1, "disagree": 0, "too_close_to_tell": 1}, "on_each_pair's_order": {"agree": 1, "disagree": 0}, "mean_difference": 0.008, "mean_absolute_difference_as_percent_of_the_mean_size": 13.9, "mean_absolute_difference_in_changes_between_members_as_percent_of_their_mean_size": 13.9}, "PBEsol against r²SCAN+rVV10": {"on_each_member's_sign": {"agree": 1, "disagree": 0, "too_close_to_tell": 1}, "on_each_pair's_order": {"agree": 1, "disagree": 0}, "mean_difference": -0.0035, "mean_absolute_difference_as_percent_of_the_mean_size": 6.1, "mean_absolute_difference_in_changes_between_members_as_percent_of_their_mean_size": 6.1}, "LDA against r²SCAN+rVV10": {"on_each_member's_sign": {"agree": 1, "disagree": 0, "too_close_to_tell": 1}, "on_each_pair's_order": {"agree": 1, "disagree": 0}, "mean_difference": -0.037, "mean_absolute_difference_as_percent_of_the_mean_size": 64.3, "mean_absolute_difference_in_changes_between_members_as_percent_of_their_mean_size": 64.3}}}, {"quantity": "the gap, in eV", "methods_and_checks": ["Plane-wave PAW DFT in VASP, for free-standing layers with static nuclei, each in its method's own structure. Any values in HSE06 or the RPA are instead single points on the r²SCAN+rVV10 structures. Each layer's type of structure is assumed, and it may never have been made in that form. The layer has metal–oxygen chains along x, which halogens bridge along y, in a rectangular cell of 8 atoms. Its polar shift is the metals' along x, from midway between their oxygens. The pairing is the difference between the long and short metal–metal distances along y. The barrier is the top of the path over the polar form, with that form's lattice held. Polarisations, energies and gaps weren't checked against measurements. r²SCAN+rVV10's polar displacements are 21% off those measured in bulk crystals."], "members": [{"member": "NbOClBr (Cl above, Br below)", "r²SCAN+rVV10": 1.093, "r²SCAN": 1.114, "PBEsol": 0.79, "PBEsol with spin–orbit coupling": 0.777, "LDA": 0.671, "HSE06": 1.839}, {"member": "TaOClBr (Cl above, Br below)", "r²SCAN+rVV10": 1.196, "r²SCAN": 1.175, "PBEsol": 0.843, "PBEsol with spin–orbit coupling": 0.812, "LDA": 0.806, "HSE06": 1.875}], "agreement": {"margin": 0.02, "all methods": {"on_each_member's_sign": {"agree": 2, "disagree": 0}, "on_each_pair's_order": {"agree": 1, "disagree": 0}}, "r²SCAN against r²SCAN+rVV10": {"on_each_member's_sign": {"agree": 2, "disagree": 0}, "on_each_pair's_order": {"agree": 1, "disagree": 0}, "mean_difference": 0.0, "mean_absolute_difference_as_percent_of_the_mean_size": 1.8, "mean_absolute_difference_in_changes_between_members_as_percent_of_their_mean_size": 40.8}, "PBEsol against r²SCAN+rVV10": {"on_each_member's_sign": {"agree": 2, "disagree": 0}, "on_each_pair's_order": {"agree": 1, "disagree": 0}, "mean_difference": -0.328, "mean_absolute_difference_as_percent_of_the_mean_size": 28.7, "mean_absolute_difference_in_changes_between_members_as_percent_of_their_mean_size": 48.5}, "PBEsol with spin–orbit coupling against r²SCAN+rVV10": {"on_each_member's_sign": {"agree": 2, "disagree": 0}, "on_each_pair's_order": {"agree": 1, "disagree": 0}, "mean_difference": -0.35, "mean_absolute_difference_as_percent_of_the_mean_size": 30.6, "mean_absolute_difference_in_changes_between_members_as_percent_of_their_mean_size": 66.0}, "LDA against r²SCAN+rVV10": {"on_each_member's_sign": {"agree": 2, "disagree": 0}, "on_each_pair's_order": {"agree": 1, "disagree": 0}, "mean_difference": -0.406, "mean_absolute_difference_as_percent_of_the_mean_size": 35.5, "mean_absolute_difference_in_changes_between_members_as_percent_of_their_mean_size": 31.1}, "HSE06 against r²SCAN+rVV10": {"on_each_member's_sign": {"agree": 2, "disagree": 0}, "on_each_pair's_order": {"agree": 1, "disagree": 0}, "mean_difference": 0.713, "mean_absolute_difference_as_percent_of_the_mean_size": 62.3, "mean_absolute_difference_in_changes_between_members_as_percent_of_their_mean_size": 65.0}}}]}